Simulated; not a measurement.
{"formula": "TiNi2Au", "space_group": "Pmmn", "property": "optical response and colour of a metal", "method": {"name": "r²SCAN", "program": "dft", "known_error": "In our tests on 21 metals, its reflectance near 633 nm missed the measured one by 4 percentage points in the median, but by 19 to 28 in copper, TiN and AuAl₂, and in an earlier test by 38 in VN."}, "notes": ["The spectrum is that of independent particles, without local fields or spin–orbit coupling. The free electrons' damping isn't calculated, but taken as 0.1 eV. The transitions between bands are smeared by 0.1 eV, and their lifetimes, which would smooth peaks and dips, are left out.", "A reflectance is a flat surface's at normal incidence, and the colour is that of its mirror reflection in daylight. They and ε are means over polarisations. The film is free-standing and has that mean ε, and the sunlight is AM1.5G. The sphere is far smaller than the wavelength, and a value for a range is a mean over photon energy.", "r²SCAN puts the filled d bands of Au too high, so any transitions from them begin too low, in a true metal by some tenths of an eV.", "The lowest plasmon is taken as the first energy at which ε₁ rises through zero with an ε₂ under 2, or under 5 if that zero is sharp. The strongest peak of energy loss can lie far higher. Over 8 eV ε₁ often grazes zero, so the plasmon can be many eV wide, and another zero could have counted. Its energy hasn't been tested against measurement."], "values": {"unscreened_plasma_energy_of_free_electrons_eV": 3.76, "least_unscreened_plasma_energy_over_polarisations_eV": 3.05, "polarisation_of_plasmon_and_onset": "along b", "lowest_plasmon_eV": 12.42, "interband_onset_eV": null, "reflectance_percent": {"450 nm": 63, "550 nm": 56, "633 nm": 58, "650 nm": 57}, "permittivity_at_633_nm": {"ε1": 6.1, "ε2": 30}, "interband_ε2": {"0.5 eV": 40, "0.75 eV": 36, "1 eV": 33, "1.25 eV": 34, "1.5 eV": 31, "2 eV": 30, "3 eV": 24, "5 eV": 5.2}, "colour_CIELAB": {"L*": 80, "a*": 3, "b*": -5, "C*": 6}, "sunlight_absorbed_by_an_opaque_piece_percent": 41, "daylight_through_a_10_nm_film_percent": 15, "width_of_hyperbolic_range_eV": 0.0, "absorption_of_a_small_sphere_in_water_um2_per_um3": {"400 to 700 nm": 8.7, "700 to 1350 nm": 3.7}, "mean_interband_ε2_from_800_to_2500_nm": 34}, "structure": {"origin_choice": 2, "cell": {"a": 4.343, "b": 5.369, "c": 4.533}, "sites": [["Ti", "2a", 0.25, 0.25, 0.186], ["Ni", "4e", 0.25, 0.0019, 0.6677], ["Au", "2b", 0.25, 0.75, 0.1795]], "relaxed_in": "r²SCAN", "starting_structure": "a calculated one from the Alexandria database"}, "ground_state": {"method": "r²SCAN", "program": "dft", "energy_above_hull_meV_per_atom": 79, "magnetic_order": "none"}, "notes_on_the_results": {"notes": ["The free electrons' plasma energy is 3.76 eV (4.1 along a, 4.1 along b and 3.0 along c). The plasmon is given for light polarised along b, where the crystal conducts best. That polarisation's ε₁ first rises through zero at 0.56 eV, but with an ε₂ of 32 that is too damped to count as a plasmon. The lowest zero that is sharp, or has little loss, is the plasmon at 12.42 eV.", "Up to 8 eV, the mean ε₂ of the transitions between bands has a local peak of 5.9 at 6.1 eV. For light polarised along b, the ε₂ of the transitions between bands is already over 1 at 0.3 eV, the lowest energy that is looked at, so no onset is given. A clear window, in which it stays under 1 just above the plasmon, is looked for only where the plasmon lies under 5 eV.", "At 633 nm, depending on the polarisation, it reflects 58% along a, 55% along b and 60% along c, a contrast of 6 points by the unrounded values.", "The absorption of a small sphere of it in water has no strong, clear peak between 0.5 and 5 eV, but rises to 105 μm² per μm³ by 5 eV. The sphere's plasmon needs ε₁ near −3.5 and a small ε₂.", "From 0.57 eV to 1.07 eV, ε₁ is negative for one polarisation and positive for another, and that is the widest of several such stretches. But to count as hyperbolic it has to be larger in size than ε₂ in both, and no such range is 0.05 eV wide. Within that stretch it comes nearest at 0.72 eV, where ε is −7.3 + 53i along a, 13 + 37i along b and 7.4 + 31i along c."]}, "run_times": {"this_property": ["r²SCAN single point with independent-particle optics (8 atoms, 560 k-points, 280-point k-mesh for the optics, 134 bands, k·p interpolation between the k-points): 1.8 min on 4 vCPUs (Intel Xeon)."]}}